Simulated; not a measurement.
{"formula": "RbBaRhH6", "space_group": "F-43m", "property": "orbital make-up of the electronic states", "method": {"name": "r²SCAN, with Löwdin's projections of the states", "program": "our DFT code", "known_error": "In our tests on 61 crystals, our DFT code and VASP agreed within 0.05 eV on a centre and 1 point on a share nine times in ten, but another choice of orbitals often changes a share by 10 to 60% of itself, and typically moves a centre by 0.1 eV, or by 0.3 for an early metal's d and 0.7 for a metal's p."}, "notes": ["Our DFT code projects the states on free atoms' orbitals, made orthogonal by Löwdin's method, and our own script averages over energy, so counts and shares are approximate.", "A shell's centre is the mean energy of the middle 80% of its filled states, over all its element's atoms, and its marks are the means around their 10% and 90% points. Its count includes its share of the bonds, so a formally empty shell has one too.", "Energies are from the valence-band top, and states are counted down to −12 eV, or −17 for Rb 4p and Ba 5p. A shell may have gaps between its marks, so its centre is a mean and needn't be a level. Weight in a distant band can pull a mark far out, and the centre too.", "The shares of the highest filled and the lowest empty state are means over any states that are degenerate with them. Those within 0.3 eV can differ, since a flatter band nearby can outweigh that state.", "The rest of the states lies in shells that aren't named, such as most elements' outer s, or in no orbital, as between the atoms. Most metals' empty p shells aren't projected on, so their neighbours' counts and shares take in part of that weight.", "The empty d shell of Ba is projected on for the shares, and not for the counts.", "The d shell of Ba is wide enough to take in part of the neighbours' states, so its weight in the filled states can be too high.", "These states are calculated without spin–orbit coupling, which would split Ba 5p and Rb 4p.", "The remaining notes are on the crystal's structure and ground state.", "The gap in r²SCAN is typically 20 to 30% too narrow, by our tests."], "structure": {"cell": {"a": 8.155}, "sites": [["Rb", "4a", 0, 0, 0], ["Ba", "4b", 0.5, 0.5, 0.5], ["Rh", "4c", 0.25, 0.25, 0.25], ["H", "24g", 0.0457, 0.25, 0.25]], "relaxed_in": "r²SCAN", "starting_structure": "a calculated one, made by putting other elements into a structure from the Materials Project or the Crystallography Open Database and relaxing it with the learned potential PET-OMat"}, "values": {"filled_shells": {"Rb 4p": {"electrons_per_atom": 6.0, "centre_eV": -9.28, "lower_mark_eV": -9.3, "upper_mark_eV": -9.1}, "Ba 5p": {"electrons_per_atom": 6.0, "centre_eV": -11.62, "lower_mark_eV": -11.7, "upper_mark_eV": -11.4}, "Rh 4d": {"electrons_per_atom": 8.3, "centre_eV": -0.91, "lower_mark_eV": -3.4, "upper_mark_eV": 0.0}, "H 1s": {"electrons_per_atom": 1.3, "centre_eV": -1.71, "lower_mark_eV": -3.8, "upper_mark_eV": -0.5}}, "shares_within_0.3_eV_of_the_valence_band_top_percent": {"Rh 4d": 94, "H 1s": 3, "Ba 5d": 1, "the rest": 2}, "shares_within_0.3_eV_of_the_conduction_band_bottom_percent": {"Ba 5d": 45, "Rh 4d": 26, "H 1s": 19, "the rest": 10}, "shares_of_the_highest_filled_state_percent": {"Rh 4d": 98, "H 1s": 1, "the rest": 1}, "shares_of_the_lowest_empty_state_percent": {"Ba 5d": 41, "Rh 4d": 27, "H 1s": 21, "the rest": 11}}, "ground_state": {"method": "r²SCAN", "program": "our DFT code", "energy_above_hull_meV_per_atom": 0, "magnetic_order": "none"}, "notes_on_the_results": {"notes": ["The highest energy at which Rb 4p holds most of the states is −9.19 eV, and the next band begins 4.60 eV above that. The highest energy at which Ba 5p holds most of the states is −11.54 eV, and the next band begins 2.15 eV above that."]}, "run_times": {"this_property": ["Our DFT code, r²SCAN single point with density of states, 2 runs (9 atoms, 6×6×6 k-mesh, 12×12×12 k-mesh for the density of states): 19 s each on 4 vCPUs (Intel Xeon).", "Of these, the runs added for the analysis of the shells (methods run: r²SCAN) used 76 vCPU-seconds.", "Of these, the runs added for the analysis of the band edges (methods run: r²SCAN) used 76 vCPU-seconds.", "A calculation may also rest on runs that weren't added for it."]}}